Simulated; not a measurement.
{"formula": "C12H12FeN10O2", "space_group": "P2_1/c", "property": "electric field gradients and quadrupole couplings", "method": {"name": "r²SCAN+rVV10", "program": "dft", "known_error": "In our tests on 74 crystals, 83 quadrupole couplings of various elements lay typically 10% from the measured ones, and within 25% four times in five, though small ones can be far off."}, "notes": ["The gradients are for atoms at rest. Vzz is the tensor's principal value of largest size. A coupling is the size of eQVzz/h, for the isotope's tabulated quadrupole moment Q (Stone, IAEA, INDC(NDS)-0833, 2021). A site's number counts its element's sites in the structure's order.", "Our tests had no ²H, and no ¹⁴N in a molecule. Where water or a CH₃, NH₃ or NH₄ group turns, a measured coupling is an average, and can be far smaller."], "caution": "Some of these results are doubtful; see the notes after them.", "values": {"sites": {"Fe": {"Vzz_1e21_V_per_m2": 8.16, "asymmetry": 0.38}, "C1": {"Vzz_1e21_V_per_m2": -1.41, "asymmetry": 0.55}, "C2": {"Vzz_1e21_V_per_m2": -2.0, "asymmetry": 0.83}, "C3": {"Vzz_1e21_V_per_m2": 3.15, "asymmetry": 0.96}, "C4": {"Vzz_1e21_V_per_m2": 2.71, "asymmetry": 0.21}, "C5": {"Vzz_1e21_V_per_m2": 3.06, "asymmetry": 0.03}, "C6": {"Vzz_1e21_V_per_m2": 3.75, "asymmetry": 0.05}, "O": {"Vzz_1e21_V_per_m2": -11.9, "asymmetry": 0.59, "isotope": "17O", "quadrupole_coupling_size_MHz": 7.38, "highest_NQR_line_MHz": 2.09}, "N1": {"Vzz_1e21_V_per_m2": -7.52, "asymmetry": 0.59, "Vzz_axis": "at 40° to its shortest bond (to C)", "isotope": "14N", "quadrupole_coupling_size_MHz": 3.72, "highest_NQR_line_MHz": 3.33}, "N2": {"Vzz_1e21_V_per_m2": -5.56, "asymmetry": 0.86, "Vzz_axis": "at 65° to its shortest bond (to N)", "isotope": "14N", "quadrupole_coupling_size_MHz": 2.75, "highest_NQR_line_MHz": 2.65}, "N3": {"Vzz_1e21_V_per_m2": -8.0, "asymmetry": 0.72, "Vzz_axis": "at 53° to its shortest bond (to N)", "isotope": "14N", "quadrupole_coupling_size_MHz": 3.95, "highest_NQR_line_MHz": 3.68}, "N4": {"Vzz_1e21_V_per_m2": -8.77, "asymmetry": 0.59, "Vzz_axis": "at 52° to its shortest bond (to N)", "isotope": "14N", "quadrupole_coupling_size_MHz": 4.33, "highest_NQR_line_MHz": 3.89}, "N5": {"Vzz_1e21_V_per_m2": -5.71, "asymmetry": 0.06, "Vzz_axis": "at 54° to its shortest bond (to C)", "isotope": "14N", "quadrupole_coupling_size_MHz": 2.82, "highest_NQR_line_MHz": 2.16}, "H1": {"Vzz_1e21_V_per_m2": 2.81, "asymmetry": 0.13, "isotope": "2H", "quadrupole_coupling_size_MHz": 0.194, "highest_NQR_line_MHz": 0.152}, "H2": {"Vzz_1e21_V_per_m2": 2.97, "asymmetry": 0.12, "isotope": "2H", "quadrupole_coupling_size_MHz": 0.206, "highest_NQR_line_MHz": 0.16}, "H3": {"Vzz_1e21_V_per_m2": 2.7, "asymmetry": 0.09, "isotope": "2H", "quadrupole_coupling_size_MHz": 0.187, "highest_NQR_line_MHz": 0.145}, "H4": {"Vzz_1e21_V_per_m2": 2.89, "asymmetry": 0.06, "isotope": "2H", "quadrupole_coupling_size_MHz": 0.2, "highest_NQR_line_MHz": 0.153}, "H5": {"Vzz_1e21_V_per_m2": 2.79, "asymmetry": 0.05, "isotope": "2H", "quadrupole_coupling_size_MHz": 0.193, "highest_NQR_line_MHz": 0.147}, "H6": {"Vzz_1e21_V_per_m2": 2.88, "asymmetry": 0.07, "isotope": "2H", "quadrupole_coupling_size_MHz": 0.199, "highest_NQR_line_MHz": 0.153}}}, "structure": {"cell": {"a": 7.883, "b": 12.343, "c": 6.983, "beta": 98.57}, "sites": [["Fe", "2a", 0, 0, 0], ["C", "4e", 0.0855, 0.2156, 0.959], ["C", "4e", 0.2264, 0.1596, 0.8934], ["C", "4e", 0.3148, -0.0101, 0.8108], ["C", "4e", 0.3681, 0.2089, 0.8346], ["C", "4e", 0.4571, 0.034, 0.7445], ["C", "4e", 0.4866, 0.1448, 0.759], ["O", "4e", 0.143, 0.0092, 0.2613], ["N", "4e", 0.0497, 0.1797, 0.4706], ["N", "4e", 0.0416, 0.6549, 0.4891], ["N", "4e", 0.1032, 0.677, 0.9679], ["N", "4e", 0.1587, 0.7245, 0.4434], ["N", "4e", 0.2007, 0.0506, 0.8869], ["H", "4e", 0.1088, 0.0692, 0.3429], ["H", "4e", 0.1387, 0.5578, 0.8389], ["H", "4e", 0.2913, 0.5965, 0.3068], ["H", "4e", 0.3815, 0.2039, 0.3461], ["H", "4e", 0.4011, 0.6808, 0.788], ["H", "4e", 0.4524, 0.4815, 0.8122]], "relaxed_in": "r²SCAN+rVV10", "starting_structure": "a measured one from the Crystallography Open Database"}, "ground_state": {"method": "r²SCAN+rVV10", "program": "dft", "energy_above_hull_meV_per_atom": 229, "magnetic_order": "none"}, "notes_on_the_results": {"notes": ["By Löwdin's projections, N1's p orbital along the axis of Vzz holds 1.51 electrons, and the two across it 1.14 each on average; N3's p orbital along the axis of Vzz holds 1.45 electrons, and the two across it 1.09 each on average; N4's p orbital along the axis of Vzz holds 1.47 electrons, and the two across it 1.07 each on average. These counts move charge from anions to cations, so they compare only between sites with like neighbours, and to about 0.03 electron. In our tests such counts followed large changes of a gradient, but not always those of about 10%.", "Where the asymmetry is near 1, Vzz's sign and axis say little.", "The remaining notes are on the crystal's structure and ground state.", "Its volume ends 12% smaller than in the measured structure from which it began. The calculation leaves out thermal and zero-point expansion.", "An atom of Fe has a shortest bond of 1.94 Å, against 2.14 in the starting structure. So it may have ended in a lower spin state than the real crystal's, and then the structure, moments and gap aren't the real one's.", "In our tests on crystals of molecules, so narrow a gap in r²SCAN+rVV10 was typically 40 to 50% narrower than HSE06's."]}, "run_times": {"this_property": ["r²SCAN+rVV10 single point with electric field gradients (74 atoms, 60 k-points): 46 s on 16 vCPUs (Intel Xeon).", "r²SCAN+rVV10 single point (74 atoms, 60 k-points): 49 s on 16 vCPUs (Intel Xeon).", "Together these used 25 vCPU-minutes."]}}